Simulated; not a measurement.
{"formula": "Ba2CaTeO6", "space_group": "Fm-3m", "property": "point defect", "of": {"defect": "interstitial H"}, "method": {"name": "r²SCAN supercell at one k-point, searched from several starting structures in PBEsol, relaxed in VASP, given its energies by single points in our DFT code, corrected for its size, and set against HSE06's band edges", "program": "VASP 6.6.1 for the supercells' structures, with our DFT code for their energies, our DFT code for the band edges and the permittivity, and pydefect 0.10.1 for the correction", "known_error": "This sort of defect wasn't checked systematically, but donors' levels deeper than 0.1 eV were 0.4 eV from measured ones on average, and anion vacancies' 0.6 eV; formation energies were 0.5 eV off for Schottky and Frenkel pairs, nearly all in halides, and a like calculation of neutral oxygen vacancies was 0.8 eV off. All those tests but the oxygen vacancies' had VASP's energies for the supercells, and not our DFT code's. The cells weren't relaxed again in our DFT code, which would usually change the energies only slightly. A capture's relaxation and emission peak are more sensitive to that."}, "notes": ["Charges from +1 to −1 were calculated, in a supercell of 60 atoms whose images lie 10.3 Å apart. There, at one mean-value k-point, away from Γ, VASP relaxed ten defect structures with PBEsol, and then, with r²SCAN, the best at each charge that the defect held. A relaxation stops, often at its first step in the second functional, once it is predicted to gain under 4 meV more in the first or 8 meV in the second, and that gain is counted. One that runs out of steps may have up to 50 meV left. The size correction (after Kumagai and Oba) uses a static permittivity of 17.1.", "Only its likeliest places were calculated, so a lower one may have been missed. Only the nearest neighbours are listed, so longer bonds may be left out. HSE06 often makes so wide a gap too narrow, by a few tenths of an eV or, in the widest, by over 2 eV, so levels may lie further from one edge or both than is given, and one just inside the true gap may be missed. The edges' error also passes into the formation energies of charged states, and of those with a shallow or localised carrier.", "The remaining notes are on the crystal's structure and ground state.", "The gap in r²SCAN is typically 20 to 30% too narrow, by our tests."], "values": {"host_band_gap_eV": 5.22, "stable_charges": [1, -1], "transition_levels": [{"charges": "+1/-1", "above_valence_band_eV": 3.89, "below_conduction_band_eV": 1.34}], "formation_energy_with_fermi_level_at_valence_band_top_eV": {"+1": -1.39, "0": 2.83, "-1": 6.38}, "formation_energy_with_fermi_level_in_mid_gap_eV": 1.22, "growth_for_these_energies": {"favours_the_defect": "most", "chemical_potentials_from_elements_at_0_K_eV": {"H": -0.71}, "in_equilibrium_with": ["H₂ gas at 1000 K and 1 bar"]}, "capture_of_a_carrier": {"charge_before": -1, "captures": "hole", "zero_phonon_line_eV": 3.55, "relaxation_energy_eV": null, "mean_phonon_energy_meV": null, "huang_rhys_factor": null, "classical_barrier_to_nonradiative_capture_eV": null, "emission_peak_if_radiative_eV": null, "emission_width_at_300_K_eV": null}}, "structure": {"cell": {"a": 8.409}, "sites": [["Ba", "8c", 0.25, 0.25, 0.25], ["Ca", "4a", 0, 0, 0], ["Te", "4b", 0.5, 0.5, 0.5], ["O", "24e", 0.2705, 0, 0]], "relaxed_in": "r²SCAN", "starting_structure": "a calculated one from the Materials Project"}, "ground_state": {"method": "r²SCAN", "program": "our DFT code", "energy_above_hull_meV_per_atom": 0, "magnetic_order": "none"}, "notes_on_the_results": {"notes": ["Aligned by the mean electrostatic potential, HSE06's valence-band top lies 0.81 eV below r²SCAN's, and its conduction-band bottom 0.29 eV above r²SCAN's, whose gap is 4.13 eV with the supercell's settings. These values leave out spin–orbit coupling, which hardly changes the ground state's gap. Unless it is said below, a deep level stays put while those edges move, so its depth changes by that edge's shift.", "The formation energies and levels are from single points in our DFT code with r²SCAN, at the same k-point, on the structures that VASP relaxed: the perfect cell's and the defect's at charges of +1, 0 and −1. The elements' energies are our DFT code's too, as the chemical potentials are. The structures, the spins, the orbitals that decide which states count and the relaxation that follows a capture are VASP's. So are r²SCAN's own gap and band edges above, and the energy by which the perfect crystal traps a carrier, which therefore compares only roughly with the energies here.", "The level (+1/−1) takes more than one electron at once (negative U), and there the charge 0 lies 0.34 eV higher.", "At a charge of +1, it has 1 O at 0.98 Å. At a charge of −1, it has 1 O at 0.97 Å, and one O atom has moved 1.0 Å away from it.", "At a charge of −1 the defect can capture a hole from the valence-band top, which frees 3.55 eV. The energy that the atoms then give to phonons is too sensitive to the small forces that were left on the initial structure, so it isn't given, and nor is what follows from it. Any error in HSE06's gap passes into these energies. This capture is at the level (0/−1), 3.55 eV above the valence-band top and 1.67 eV below the conduction-band bottom. That isn't among the levels above, since the state at a charge of 0 misses being stable by 0.34 eV where it comes nearest. In that state, with one unpaired electron and 81% of the atoms' spin on one Te and four O, it has 1 O at 0.96 Å. The hole is taken from its band's edge, though by this method it first traps itself in this crystal, by 0.47 eV, which would lower the zero-phonon line by as much.", "In r²SCAN the lowest state at a charge of −1 came from the proton's own structure, and lies 0.89 eV below the best from the other starting structures. From +1 to that state the H stays bonded to O, and one Te–O bond lengthens from 2.07 to 2.77 Å.", "H is bonded at −1 as it is at +1, so it isn't a hydride there, and the two electrons are on the host.", "H₂ is taken as no richer than at 1000 K and 1 bar, and all else is at 0 K. Steam and hydrogen's other gaseous compounds are counted only as solids at 0 K, so in a crystal that hydrogen reduces easily the true formation energy is higher. With the Fermi level less than 1.39 eV above the valence-band top its energy is below zero, so it would form until it had pushed the Fermi level back."]}, "run_times": {"this_property": ["Our DFT code, HSE06 single point with band energies (10 atoms, 4×4×4 k-mesh, bands at 1 k-point): 30 s on 16 vCPUs (AMD EPYC).", "Our DFT code, r²SCAN single point with band energies (10 atoms, 5×5×5 k-mesh, bands at 4 k-points): 4 s on 4 vCPUs (AMD EPYC).", "Our DFT code, r²SCAN DFPT Γ-point phonons, permittivity and Born charges with their ground state (10 atoms, 4×4×4 k-mesh, further k-points of its own for the field's response): 63 s on 4 vCPUs (Intel Xeon Platinum 8488C).", "pydefect, finite-size charge corrections, 12 runs: 2 s each on 4 vCPUs, summing to 24 s.", "Our DFT code, r²SCAN single point, 4 runs (1 k-point): from 19 s (60 atoms) to 40 s (61 atoms, spin-polarised) on 4 vCPUs (Intel Xeon), summing to 1.9 min.", "Its runs, timed or not, include those on the perfect crystal, and any on an element, but not those behind its hull of competing phases."]}}